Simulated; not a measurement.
{"formula": "C8H16CuIN4S2", "space_group": "C2/c", "property": "refractive index and optical absorption", "method": {"name": "r²SCAN+rVV10 by independent particles, moved to HSE06's gap, without excitons, local fields, phonons or spin–orbit coupling", "program": "dft", "known_error": "In our tests on three crystals of molecules or rare-gas atoms the refractive index was 6 to 9% too high, partly because their relaxed cells are denser than the measured ones."}, "notes": ["Local fields, which are strong in a molecule or a molecular ion, would lower the index most along its bonds, and can halve the birefringence. If p, d or f levels of I form a band edge, spin–orbit coupling mixes them, which can brighten a weak or forbidden transition, though not one that parity forbids, and can shrink the spread between polarisations.", "The onsets rest on HSE06's gap, which is too narrow in such crystals, and leave out excitons, which lower a real edge and so take back much of that error, or reverse it. In our two tests, that gap lay 0.3 and 0.4 eV above the measured edge of absorption.", "Coordinates of k are in the reciprocal axes of the conventional cell.", "The remaining notes are on the crystal's structure and ground state.", "r²SCAN binds monovalent Cu in halides too weakly against divalent Cu and the metal, by 0.3 to 0.5 eV for each Cu atom in our tests against measurement. So it makes the real CuCl, CuBr and CuI unstable, and halides with less Cu too stable.", "r²SCAN+rVV10 puts Cu's and Ag's filled d levels too high, so such a compound's gap is typically 0.6 to 1.1 eV too narrow, and can close."], "values": {"refractive_index_at_long_wavelengths": 1.8, "electronic_permittivity": 3.24, "refractive_index_at_589_nm": 1.84, "refractive_index_at_589_nm_by_polarisation": {"at 10° from a": 1.68, "along b": 1.87, "at 29° from c": 1.96}, "birefringence_at_long_wavelengths": 0.246, "birefringence_at_589_nm": 0.278, "abbe_number": 27, "onset_of_direct_absorption_at_1_per_μm_eV": 4.6, "onset_above_band_gap_eV": 0.23, "onset_of_direct_absorption_at_10_per_μm_eV": 4.73, "direct_absorption_at_589_nm_per_μm": 0, "efficiency_of_an_ideal_solar_cell_0.5_μm_thick_by_direct_absorption_percent": 0.0}, "structure": {"cell": {"a": 13.69, "b": 7.199, "c": 14.495, "beta": 108.79}, "sites": [["N", "8f", 0.0965, 0.2066, 0.4872], ["N", "8f", 0.1747, 0.4498, 0.5699], ["H", "8f", 0.0701, 0.1311, 0.4248], ["H", "8f", 0.1133, 0.0356, 0.6101], ["H", "8f", 0.1424, 0.3202, 0.1432], ["H", "8f", 0.1465, 0.3277, 0.6905], ["H", "8f", 0.1709, 0.2718, 0.0342], ["H", "8f", 0.2248, 0.0512, 0.5726], ["H", "8f", 0.2249, 0.2007, 0.313], ["H", "8f", 0.2276, 0.1631, 0.8586], ["Cu", "4e", 0, 0.3637, 0.25], ["C", "8f", 0.1132, 0.3889, 0.483], ["C", "8f", 0.159, 0.1277, 0.5805], ["C", "8f", 0.1913, 0.3584, 0.0992], ["C", "8f", 0.1935, 0.3023, 0.6431], ["S", "8f", 0.0662, 0.4719, 0.883], ["I", "4e", 0, 0.0087, 0.25]], "relaxed_in": "r²SCAN+rVV10", "starting_structure": "a measured one from the Crystallography Open Database"}, "ground_state": {"method": "r²SCAN+rVV10", "program": "dft", "energy_above_hull_meV_per_atom": 149, "magnetic_order": "none"}, "notes_on_the_results": {"notes": ["Every transition is moved up by 1.11 eV, which makes the least direct gap 4.39 eV, as in HSE06. That is also its band gap, to within 0.02 eV.", "The transition across r²SCAN+rVV10's least direct gap, at the zone-boundary point k = (0.5, 0.5, 0), is forbidden or nearly so: its Kane energy 2|p|²/m is under 0.01 eV. The first transition at that point whose mean Kane energy is 1 eV or more lies 1.16 eV higher.", "Some polarisation reaches 1 per μm at 4.59 eV, and at 4.97 eV all of them do, a spread of 0.37 eV. The first polarisation lies nearly perpendicular to the ab plane and the last at 8° from a, 74° apart.", "Up to 11 eV, the mean ε₂, smoothed by 0.1 eV, has 5 peaks, of which the lowest in energy and the most prominent are 2.3 at 4.9 eV, 2.9 at 5.9 eV, 3.4 at 8.1 eV and 2.8 at 9.0 eV."]}, "run_times": {"this_property": ["HSE06 single point with band energies (64 atoms, 15 k-points, bands at 8 k-points): 42 s on 32 vCPUs (Intel Xeon).", "r²SCAN+rVV10 single point with independent-particle optics (64 atoms, 24 k-points, 276 bands, k·p interpolation between the k-points): 75 s on 16 vCPUs (Intel Xeon).", "r²SCAN+rVV10 single point with independent-particle optics (64 atoms, 24 k-points, 1 k-point for the optics, 91 empty bands): 42 s on 16 vCPUs (Intel Xeon).", "Together these used 54 vCPU-minutes."]}}